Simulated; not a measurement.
{"formula": "RbZr2(AsO4)3", "space_group": "R-3c", "property": "relaxed structure and formation energy", "method": {"name": "r²SCAN", "program": "dft", "known_error": "On oxides and halides in our tests, it missed measured formation enthalpies by 0.07 eV per atom and volumes by 1% on average. Its competing phases and elements may have used any of our builds. Put on one zero, their energies agreed within 0.13 meV per atom in nine of ten, but about one magnetic run in fifty ended in another state."}, "notes": ["A learned potential took the relaxation's first steps, and DFT finished it. No distortion of lower symmetry was looked for, except any that an order of spins or orbitals brings, so the crystal may be unstable against one.", "The hull is built from a list of measured and predicted phases of these elements, in the same method. Most of those were relaxed by a learned potential and then loosely by DFT, which in a few left the potential's cell as it was.", "In our tests the cohesive energies of 22 transition metals missed by 0.4 eV per atom on average, and a compound carries its elements' errors in proportion.", "A label such as O1 counts that element's sites, in the structure's order.", "The formation energy is relative to bcc Rb, ω-Zr (lower in r²SCAN than its usual form), black As (not its usual form) and O₂ molecules.", "Our list of phases has no other structure of this formula, so none was compared.", "The gap in r²SCAN is typically 20 to 30% too narrow, by our tests."], "structure": {"cell": {"a": 9.046, "c": 25.158}, "sites": [["Rb", "6b", 0, 0, 0], ["Zr", "12c", 0, 0, 0.1491], ["As", "18e", 0.281, 0, 0.25], ["O", "36f", 0.03, 0.195, 0.9014], ["O", "36f", 0.0576, 0.2091, 0.197]], "relaxed_in": "r²SCAN", "before_relaxation": {"source": "a calculated one from the Materials Project", "space_group": "R-3c", "cell": {"a": 9.154, "c": 25.611}, "sites": [["Rb", "6b", 0, 0, 0], ["Zr", "12c", 0, 0, 0.1503], ["As", "18e", 0.2812, 0, 0.25], ["O", "36f", 0.0283, 0.1939, 0.9002], ["O", "36f", 0.0632, 0.2114, 0.1975]]}}, "values": {"formation_energy_eV_per_atom": -2.287, "energy_above_hull_meV_per_atom": 0, "cohesive_energy_eV_per_atom": 5.33, "band_gap_eV": 5.22, "gap_is_direct": false, "least_direct_gap_eV": 5.25, "density_g_per_cm3": 3.83, "volume_Å3_per_atom": 16.51, "magnetic_order": "none", "dimensions_of_bonding": 3, "is_polar": false, "nearest_neighbours_Å": {"As–O": 1.68, "Zr–O": 2.08, "Rb–O": 2.98}, "neighbours": {"Rb": "12 O (6 at 2.98 and 6 at 3.69 Å) [6 more O at 4.41 Å]", "Zr": "6 O at 2.08 Å [ZrO₆ octahedron, angles 86 to 96°]", "As": "4 O at 1.68 Å [AsO₄ tetrahedron, angles 106 to 114°]", "O1": "1 As at 1.68 Å, 1 Zr at 2.08 Å (As–O–Zr 155°) and 1 Rb at 2.98 Å", "O2": "1 As at 1.68 Å, 1 Zr at 2.08 Å (As–O–Zr 146°) and 1 Rb at 3.69 Å"}, "shortest_distances_of_other_pairs_Å": {"Rb–Zr": 3.75, "Rb–As": 3.89}, "lowest_mixture_of_other_formulas": [{"formula": "Zr2O(AsO4)2", "space_group": "C2/m", "share_of_atoms": 0.361, "formation_energy_eV_per_atom": -2.461, "structure_is_by_analogy": true}, {"formula": "Rb2Zr(AsO4)2", "space_group": "P-3", "share_of_atoms": 0.361, "formation_energy_eV_per_atom": -2.182, "structure_is_by_analogy": true}, {"formula": "ZrAs2O7", "space_group": "P2_1/c", "share_of_atoms": 0.278, "formation_energy_eV_per_atom": -2.053, "structure_is_by_analogy": true}], "energy_above_that_mixture_meV_per_atom": -40}, "notes_on_the_results": {"notes": ["Through its 6 O, Zr shares corners with 6 As. Through its 4 O, As shares corners with 4 Zr. That count leaves out Rb.", "The relaxed crystal is itself among the listed phases, one from the Materials Project, and the Materials Project or the COD lists a sample in its space group.", "No moments survive from a start with parallel spins.", "The band gap is indirect, from Γ to a point near k = (0.22, 0.11, 0.11). At their nearest, the two edges' k-points lie 0.24 Å⁻¹ apart. The least direct gap lies at Γ. Here k is in the reciprocal axes of the conventional cell."]}, "run_times": {"relaxation_and_ground_state": ["The learned potential PET-MAD, first guess at the structure, which DFT may not use (36 atoms): 17 s on 4 vCPUs (Intel Xeon).", "r²SCAN single point (36 atoms, 16 k-points, spin-polarised): 23 s on 4 vCPUs (AMD EPYC).", "r²SCAN single point (36 atoms, 4×4×4 k-mesh): 11 s on 16 vCPUs (AMD EPYC).", "r²SCAN relaxation (36 atoms, 16 k-points, 4 steps): 10 s on 16 vCPUs (AMD EPYC).", "r²SCAN single point with band energies, 2 runs (36 atoms, 16 k-points): 11 s (bands at 17 k-points) and 15 s (bands at 27 k-points) on 16 vCPUs (AMD EPYC).", "Together these used 15 vCPU-minutes."]}}